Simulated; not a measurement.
{"formula": "CsTe4", "space_group": "P2_1/c", "property": "band gap under pressure", "method": {"name": "r²SCAN+rVV10, from cells of slightly less and more volume with the shape and atoms relaxed, at 0 K", "program": "dft", "known_error": "In our tests of r²SCAN on nine mostly stiff crystals without moments, the gap's dE/d ln V was on average 1.0 eV from the measured one and its dE/dP 7 meV per GPa, though a soft crystal's error per GPa can be many times that."}, "notes": ["The slopes leave out spin–orbit coupling, which can change them.", "The remaining notes are on the crystal's structure and ground state.", "Without spin–orbit coupling, a narrow gap in r²SCAN+rVV10 of a compound of Sb, Te, Hg or Tl can be too wide as well as too narrow."], "values": {"gap_slope_with_pressure_meV_per_GPa": -108, "gap_slope_with_log_volume_eV": 1.9, "least_direct_gap_slope_with_log_volume_eV": 1.9, "hydrostatic_bulk_modulus_GPa": 17.6}, "structure": {"cell": {"a": 7.907, "b": 7.283, "c": 14.117, "beta": 94.49}, "sites": [["Cs", "4e", 0.1423, 0.1214, 0.3486], ["Te", "4e", 0.1226, 0.6133, 0.4644], ["Te", "4e", 0.3427, 0.5168, 0.2117], ["Te", "4e", 0.3779, 0.559, 0.6248], ["Te", "4e", 0.4581, 0.1936, 0.567]], "relaxed_in": "r²SCAN+rVV10", "starting_structure": "a calculated one from the Materials Project"}, "ground_state": {"method": "r²SCAN+rVV10", "program": "dft", "energy_above_hull_meV_per_atom": 0, "band_gap_eV": 0.62, "band_gap_with_spin_orbit_eV": 0.52, "magnetic_order": "none"}, "notes_on_the_results": {"notes": ["With 2% less and more volume (steps of 0.02 in ln V), and the shape and atoms relaxed, the pressure changes by +0.38 and −0.33 GPa, which is a bulk modulus of 17.6 GPa. Each 1% of volume changes a by 0.34%, b by 0.23% and c by 0.43%, and the angles too.", "The r²SCAN+rVV10 gap changes by −38 meV when squeezed and by +38 meV when stretched, so dE/d ln V is 1.90 eV and dE/dP is −108.2 meV per GPa.", "The gap stays direct, so the least direct gap has nearly the same slope."]}, "run_times": {"this_property": ["r²SCAN+rVV10 relaxation in a fixed cell, 9 runs (20 atoms, 60 k-points): from 18 s (1 step) to 1.7 min (7 steps) on 16 vCPUs (Intel Xeon), summing to 8.4 min.", "r²SCAN+rVV10 single point with band energies, 3 runs (20 atoms, 36 k-points): from 16 s (bands at 23 k-points) to 24 s (bands at 22 k-points) on 16 vCPUs (Intel Xeon), summing to 63 s.", "Together these used 2.5 vCPU-hours."]}}